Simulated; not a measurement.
{"series": "Capture at the levels of As_Si–As_Si in α-quartz SiO₂", "what_changes": "the charge", "about": "These values are gathered from the members' own records, and the series may have further members that aren't given here. A pair of members is compared in the methods that have both. The methods disagree on it if two put it in opposite orders, each by more than any stated margin, and it's otherwise too close to tell if one is within that margin. Signs are counted likewise. A percentage is null where the mean size is within the margin. Agreement between methods doesn't show that they're right.", "quantities": [{"quantity": "the level above the valence band, in eV", "methods_and_checks": ["DFT, in supercells of 120 to 224 sites, with the screened hybrid HSE06, r²SCAN with 1/ε∞ of exact exchange (DD-r²SCAN), the middle-range hybrid HISS and plain r²SCAN. Each has its own band edges and its own curves, along the line between the two charges' minima. A small v is a vacancy. HSE06's levels passed their lab check, missing 55 measured ones, mostly in Si, Ge and GaN, by 0.13 eV on average (10% of the gap), while HISS's and r²SCAN's failed it. HSE06's differences within a host missed by 0.14 eV, nearly their own mean size, its only three in oxides were about 0.4 eV too shallow, and no gate oxide or silicon nitride was checked."], "members": [{"member": "(+2/+1)", "note": "+1 is never the stable charge. Its own record has further notes.", "HSE06": 3.02, "DD-r²SCAN": 4.82, "HISS": 3.88, "r²SCAN": 1.99}, {"member": "(+1/0)", "note": "+1 is never the stable charge. Its own record has further notes.", "HSE06": 2.69, "HISS": 3.33, "r²SCAN": 1.84}, {"member": "(-1/-2)", "note": "-1 is never the stable charge. Its own record has further notes. In As_Si–As_Si(-2), As has left its site.", "HSE06": 4.78, "DD-r²SCAN": 6.66, "HISS": 5.52, "r²SCAN": 3.96}], "agreement": {"margin": 0.03, "all methods": {"on_each_member's_sign": {"agree": 3, "disagree": 0}, "on_each_pair's_order": {"agree": 3, "disagree": 0}}, "HISS against HSE06": {"on_each_member's_sign": {"agree": 3, "disagree": 0}, "on_each_pair's_order": {"agree": 3, "disagree": 0}, "mean_difference": 0.747, "mean_absolute_difference_as_percent_of_the_mean_size": 21.4, "mean_absolute_difference_in_changes_between_members_as_percent_of_their_mean_size": 10.5}, "r²SCAN against HSE06": {"on_each_member's_sign": {"agree": 3, "disagree": 0}, "on_each_pair's_order": {"agree": 3, "disagree": 0}, "mean_difference": -0.9, "mean_absolute_difference_as_percent_of_the_mean_size": 25.7, "mean_absolute_difference_in_changes_between_members_as_percent_of_their_mean_size": 10.0}, "DD-r²SCAN against HSE06": {"on_each_member's_sign": {"disagree": 0}, "on_each_pair's_order": {"disagree": 0}, "mean_difference": 1.84, "mean_absolute_difference_as_percent_of_the_mean_size": 47.2, "mean_absolute_difference_in_changes_between_members_as_percent_of_their_mean_size": 4.5}}}, {"quantity": "the mean of the two charges' relaxation energies, in eV", "methods_and_checks": ["DFT, in supercells of 120 to 224 sites, with the screened hybrid HSE06, r²SCAN with 1/ε∞ of exact exchange (DD-r²SCAN), the middle-range hybrid HISS and plain r²SCAN. Each has its own band edges and its own curves, along the line between the two charges' minima. A small v is a vacancy. These missed their lab check: 20 in HSE06, mostly in GaN, were too large by 0.17 eV on average (53% of their mean), as an offset and not a factor, though changes within a host were good to 28%."], "members": [{"member": "(+2/+1)", "note": "+1 is never the stable charge. Its own record has further notes.", "HSE06": 2.32, "DD-r²SCAN": 2.79, "HISS": 2.67, "r²SCAN": 2.15}, {"member": "(+1/0)", "note": "+1 is never the stable charge. Its own record has further notes.", "HSE06": 1.85, "HISS": 2.08, "r²SCAN": 1.7}, {"member": "(-1/-2)", "note": "-1 is never the stable charge. Its own record has further notes. In As_Si–As_Si(-2), As has left its site.", "HSE06": 1.86, "DD-r²SCAN": 2.16, "HISS": 2.08, "r²SCAN": 1.7}], "agreement": {"margin": 0.03, "all methods": {"on_each_member's_sign": {"agree": 3, "disagree": 0}, "on_each_pair's_order": {"disagree": 0}}, "HISS against HSE06": {"on_each_member's_sign": {"agree": 3, "disagree": 0}, "on_each_pair's_order": {"disagree": 0}, "mean_difference": 0.267, "mean_absolute_difference_as_percent_of_the_mean_size": 13.3, "mean_absolute_difference_in_changes_between_members_as_percent_of_their_mean_size": 27.7}, "r²SCAN against HSE06": {"on_each_member's_sign": {"agree": 3, "disagree": 0}, "on_each_pair's_order": {"disagree": 0}, "mean_difference": -0.16, "mean_absolute_difference_as_percent_of_the_mean_size": 8.0, "mean_absolute_difference_in_changes_between_members_as_percent_of_their_mean_size": 4.3}, "DD-r²SCAN against HSE06": {"on_each_member's_sign": {"disagree": 0}, "on_each_pair's_order": {"disagree": 0}, "mean_difference": 0.385, "mean_absolute_difference_as_percent_of_the_mean_size": 18.4, "mean_absolute_difference_in_changes_between_members_as_percent_of_their_mean_size": 37.0}}}, {"quantity": "the classical barrier to capturing a hole, in eV, where the level is in the gap and the curves give one under 2.5", "methods_and_checks": ["DFT, in supercells of 120 to 224 sites, with the screened hybrid HSE06, r²SCAN with 1/ε∞ of exact exchange (DD-r²SCAN), the middle-range hybrid HISS and plain r²SCAN. Each has its own band edges and its own curves, along the line between the two charges' minima. A small v is a vacancy. These missed their lab check: half of 16 in HSE06 were 0.12 to 2.3 eV where the measured activation energy is under 0.09, so a high one doesn't show that the real capture is slow."], "members": [{"member": "(+2/+1)", "note": "+1 is never the stable charge. Its own record has further notes.", "HSE06": 0.01, "HISS": 0.09, "r²SCAN": 0.04}, {"member": "(+1/0)", "note": "+1 is never the stable charge. Its own record has further notes. r²SCAN's rests on an extended curve.", "r²SCAN": 0.02}, {"member": "(-1/-2)", "note": "-1 is never the stable charge. Its own record has further notes. In As_Si–As_Si(-2), As has left its site. HSE06's is not found, as too few points count."}]}]}